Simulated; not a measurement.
{"material": "amorphous SiO₂/largely crystalline HfO₂ with an oxide layer of 50% Ge and 50% In", "family": "dipole layers between amorphous silica and largely crystalline hafnia", "design": {"dopant": "In", "codopant": "Ge", "share": 50}, "added_cations_1e14_per_cm2": {"Ge": 3.63, "In": 3.63}, "method": "Learned potentials made this structure. NEP89 quenched the two films, and PET-MAD relaxed them, and then, with every mass set to 25 u, melted the middle of the stack at 5000 K, held it at 3200 K for 4.5 ps, cooled it to 1400 K in 9 ps and then to 100 K, and relaxed it. r²SCAN at 500 eV (PAW, Γ point, dipole correction) then relaxed it for up to 12 steps, towards 0.12 eV/Å. Atoms tagged 0 stayed where the potentials put them, and those tagged 2 moved as one body. The undoped stacks' and crystalline oxides' values were calculated beforehand in the DFT code, with the same PAW files. A threshold shift is the vacuum step of a blank, which is the same stack with a layer of HfO₂, less this stack's.", "check_against_measurements": "This method missed its check: for six elements, differences between mean shifts were 0.32 V off, where 0.25 was allowed and predicting no change gives 0.44. That supports a large change's direction, and not its size. The other quantities are unchecked. No measured shift was compared for Ge. No measured shift was compared for In.", "limits": "There is no silicon channel, gate metal or fixed charge, and the layer was put at the interface by hand. The potentials have no explicit long-range electrostatics. PET-MAD's energies favour large dipoles more than r²SCAN's do, so it probably exaggerates differences between layers. The slab's free faces can set its gap. The melt's height is fixed by an assumed volume for each oxide, which the added thickness mostly repeats.", "note": "This is one small glass. Its step scatters from glass to glass by 0.6 to 1.2 V, depending on the layer, so only the mean of many is a prediction. A state's shares are as the DFT code divides it among the atoms, and another division would give other shares.", "zero_of_the_shifts": "The blank only adds HfO₂ to HfO₂, which should shift nothing, yet its vacuum step lies 0.26 ± 0.05 V from that of the stack with no layer, for an unknown cause. So the zero of these shifts is unsure by about that much, and those from the blank were mostly more negative than the measured ones. This layer's mean shift is negative from the blank and positive from the stack with no layer, so the calculation doesn't show which way it moves a threshold.", "threshold_shift_of_all_cells_V": {"mean": -0.031, "standard_error": 0.067, "cells": 126, "mean_from_the_stack_with_no_layer": 0.234}, "r2SCAN": {"vacuum_step_hafnia_less_silica_eV": -1.432, "slab_gap_eV": 2.68, "highest_filled_state_shares": {"O": 0.96, "Si": 0.0, "Hf": 0.02, "Ge": 0.01, "In": 0.01}, "lowest_empty_state_shares": {"O": 0.48, "Si": 0.02, "Hf": 0.04, "Ge": 0.01, "In": 0.45}, "threshold_shift_V": -0.186, "largest_force_left_eV_per_angstrom": 0.085, "dopants": {"Ge": {"effective_coordination_number": 4.41, "oxygen_bond_angstrom": 1.792, "share_of_its_oxygens_on_Si": 0.06, "share_of_its_oxygens_on_Hf": 0.88}, "In": {"effective_coordination_number": 4.3, "oxygen_bond_angstrom": 2.121, "share_of_its_oxygens_on_Si": 0.47, "share_of_its_oxygens_on_Hf": 0.53}}, "Si_O_Si_bridges": 43, "oxygens_on_one_Si": 10, "O_O_bonds": 0}, "structure_from_the_learned_potentials": {"cell_angstrom": [10.5, 10.5, 29.0], "elements": "O O O O Si O Si O O O O O Si O O Si Si Si O Si Si O O O Si O Si O O Si O O O Si O O O O O Si Si O O Si O O O O O Si Si O O O O O O Si Si O Si O O O Si Si O O Si O O Si O O Hf Hf O O O O O O O O O Hf Hf O Hf O Hf Hf Hf Hf O O Hf O Hf O O O O O O O O Hf Hf O Hf Hf Hf O O O Hf O O O O O O Hf O Hf O O O O O O Hf Hf O O O Hf O O O O Hf Hf O O O Ge In In O O O Ge O In O O Ge O Ge O In O O O", "tags": "1011000011011110101110010000111011011111000100010111010000001110010100101121121211222112121112222122121112122222112222212112111112122121111222121111111111111111111111", "positions_angstrom": [[2.749, 7.601, 10.332], [8.443, 6.073, 7.778], [8.626, 3.796, 11.778], [4.137, 7.867, 12.547], [9.724, 2.888, 8.26], [2.887, 0.908, 7.964], [4.263, 3.494, 6.932], [10.034, 6.24, 5.769], [0.601, 9.344, 10.142], [0.861, 0.804, 12.0], [4.219, 4.968, 6.265], [8.916, 6.124, 10.529], [3.568, 1.756, 9.198], [5.089, 6.462, 10.548], [2.974, 10.259, 18.306], [7.697, 0.242, 5.79], [2.21, 1.751, 11.946], [8.454, 5.959, 6.145], [6.903, 1.968, 10.901], [2.0, 4.709, 11.491], [5.304, 6.715, 12.196], [3.634, 6.554, 8.127], [2.22, 6.694, 5.963], [2.217, 3.369, 12.383], [1.938, 1.7, 6.878], [7.77, 4.581, 5.555], [6.352, 8.117, 6.049], [4.83, 7.526, 5.905], [7.51, 4.182, 9.469], [6.12, 0.55, 10.744], [9.665, 5.962, 13.201], [3.028, 2.708, 6.176], [8.904, 8.74, 8.863], [8.69, 5.286, 9.149], [8.655, 2.882, 7.072], [9.129, 2.107, 9.578], [6.777, 7.218, 12.609], [4.895, 5.371, 13.01], [2.475, 1.936, 10.357], [8.043, 2.98, 10.472], [7.491, 9.409, 8.433], [9.236, 10.458, 5.346], [0.541, 7.594, 7.863], [0.405, 9.751, 11.731], [6.641, 9.567, 5.317], [3.904, 3.24, 8.524], [10.012, 4.357, 8.894], [6.829, 9.934, 9.792], [6.643, 8.289, 7.632], [3.673, 6.386, 9.732], [9.493, 5.198, 11.775], [1.524, 8.722, 12.461], [7.672, 0.173, 7.424], [9.453, 9.467, 12.304], [0.144, 10.117, 7.631], [0.609, 8.67, 5.462], [5.844, 3.1, 6.761], [0.024, 8.908, 8.711], [0.727, 7.261, 6.263], [7.322, 1.73, 5.237], [1.899, 10.25, 16.938], [3.292, 1.016, 12.856], [2.929, 4.999, 10.214], [1.306, 0.767, 5.706], [0.179, 10.134, 6.0], [2.655, 7.703, 11.944], [0.671, 2.4, 7.679], [0.44, 4.732, 11.233], [3.73, 6.478, 6.529], [7.495, 7.1, 5.503], [4.778, 0.951, 9.901], [7.357, 3.101, 6.144], [4.932, 5.596, 19.846], [5.02, 8.962, 20.154], [7.43, 7.147, 23.334], [1.085, 3.531, 19.558], [7.582, 8.852, 19.856], [8.578, 1.898, 23.762], [2.384, 1.803, 19.769], [8.904, 3.649, 21.949], [7.603, 1.935, 19.762], [1.07, 4.263, 15.161], [3.328, 5.394, 23.76], [0.93, 3.645, 21.757], [0.891, 8.897, 23.715], [1.169, 0.178, 19.765], [4.553, 5.017, 14.947], [8.579, 8.896, 23.763], [6.553, 3.578, 19.618], [6.178, 3.65, 21.75], [6.53, 10.358, 16.245], [3.841, 1.866, 18.366], [1.237, 7.087, 19.657], [7.43, 3.647, 23.336], [3.334, 8.901, 23.759], [6.137, 8.899, 23.704], [4.77, 8.9, 22.229], [6.629, 4.69, 15.358], [10.021, 8.898, 22.24], [3.333, 1.898, 23.758], [6.105, 10.398, 12.213], [3.649, 3.647, 21.942], [7.513, 5.477, 19.778], [2.629, 3.561, 18.112], [2.834, 6.491, 14.96], [3.654, 7.148, 21.949], [2.162, 9.068, 15.93], [4.769, 1.899, 22.229], [7.433, 0.146, 23.336], [0.889, 1.899, 23.717], [10.021, 1.898, 22.241], [2.183, 3.646, 23.339], [6.595, 0.286, 19.609], [7.894, 10.294, 17.788], [8.902, 7.151, 21.944], [6.133, 5.398, 23.706], [2.183, 7.147, 23.34], [6.18, 7.146, 21.748], [0.932, 7.15, 21.756], [4.141, 5.716, 17.004], [3.653, 0.15, 21.942], [10.295, 5.325, 20.063], [7.654, 3.899, 17.78], [2.188, 0.147, 23.341], [4.209, 3.136, 15.146], [6.352, 7.234, 19.493], [2.64, 7.546, 18.134], [10.432, 1.844, 20.066], [2.326, 5.366, 19.653], [0.885, 5.402, 23.708], [5.459, 0.568, 17.94], [8.575, 5.4, 23.759], [4.767, 5.397, 22.231], [3.806, 7.769, 16.185], [6.137, 1.9, 23.703], [10.25, 9.032, 20.093], [2.427, 1.218, 16.481], [9.01, 5.515, 18.387], [9.223, 5.668, 16.2], [8.906, 0.147, 21.95], [0.932, 0.146, 21.76], [6.181, 0.147, 21.75], [9.081, 8.848, 18.457], [10.017, 5.401, 22.235], [7.599, 8.919, 15.09], [7.754, 7.221, 17.843], [5.419, 7.03, 15.259], [3.766, 4.95, 18.516], [3.785, 1.182, 14.78], [7.432, 6.78, 15.524], [5.053, 3.549, 18.266], [6.671, 1.734, 15.712], [9.011, 2.929, 15.539], [10.165, 4.101, 16.082], [2.156, 6.133, 12.394], [0.988, 6.053, 14.184], [5.036, 1.812, 20.108], [0.481, 10.174, 17.797], [3.672, 8.725, 19.013], [2.304, 8.837, 20.225], [7.376, 3.284, 16.11], [10.416, 3.995, 17.862], [7.541, 9.098, 12.883], [5.091, 8.122, 17.93], [10.3, 7.172, 18.237], [4.722, 9.889, 15.53]]}, "structure_after_r2SCAN": {"cell_angstrom": [10.5, 10.5, 29.0], "elements": "O O O O Si O Si O O O O O Si O O Si Si Si O Si Si O O O Si O Si O O Si O O O Si O O O O O Si Si O O Si O O O O O Si Si O O O O O O Si Si O Si O O O Si Si O O Si O O Si O O Hf Hf O O O O O O O O O Hf Hf O Hf O Hf Hf Hf Hf O O Hf O Hf O O O O O O O O Hf Hf O Hf Hf Hf O O O Hf O O O O O O Hf O Hf O O O O O O Hf Hf O O O Hf O O O O Hf Hf O O O Ge In In O O O Ge O In O O Ge O Ge O In O O O", "tags": "1011000011011110101110010000111011011111000100010111010000001110010100101121121211222112121112222122121112122222112222212112111112122121111222121111111111111111111111", "positions_angstrom": [[2.693, 7.645, 10.301], [8.443, 6.073, 7.778], [8.369, 3.829, 11.774], [4.024, 7.739, 12.552], [9.724, 2.888, 8.26], [2.887, 0.908, 7.964], [4.263, 3.494, 6.932], [10.034, 6.24, 5.769], [0.614, 9.383, 10.118], [0.807, 0.848, 11.99], [4.219, 4.968, 6.265], [8.826, 6.122, 10.488], [3.524, 1.771, 9.186], [4.933, 6.331, 10.529], [2.792, 10.145, 17.846], [7.697, 0.242, 5.79], [2.147, 1.801, 11.856], [8.454, 5.959, 6.145], [6.822, 1.927, 10.851], [1.802, 4.74, 11.482], [5.11, 6.522, 12.168], [3.634, 6.554, 8.127], [2.22, 6.694, 5.963], [2.175, 3.4, 12.318], [1.938, 1.7, 6.878], [7.77, 4.581, 5.555], [6.352, 8.117, 6.049], [4.83, 7.526, 5.905], [7.472, 4.157, 9.393], [6.033, 0.518, 10.708], [9.318, 6.07, 13.177], [3.028, 2.708, 6.176], [8.902, 8.749, 8.884], [8.664, 5.258, 9.118], [8.655, 2.882, 7.072], [9.1, 2.132, 9.591], [6.647, 6.996, 12.523], [4.631, 5.163, 12.892], [2.362, 1.978, 10.266], [7.943, 2.964, 10.434], [7.491, 9.409, 8.433], [9.236, 10.458, 5.346], [0.541, 7.594, 7.863], [0.371, 9.795, 11.692], [6.641, 9.567, 5.317], [3.904, 3.24, 8.524], [10.012, 4.357, 8.894], [6.788, 9.908, 9.782], [6.643, 8.289, 7.632], [3.525, 6.365, 9.707], [9.26, 5.203, 11.783], [1.491, 8.799, 12.441], [7.672, 0.173, 7.424], [9.404, 9.459, 12.201], [0.144, 10.117, 7.631], [0.609, 8.67, 5.462], [5.844, 3.1, 6.761], [0.024, 8.908, 8.711], [0.727, 7.261, 6.263], [7.322, 1.73, 5.237], [1.686, 10.083, 16.518], [3.341, 1.087, 12.632], [2.632, 5.05, 10.139], [1.306, 0.767, 5.706], [0.179, 10.134, 6.0], [2.543, 7.712, 11.908], [0.671, 2.4, 7.679], [0.217, 4.637, 11.415], [3.73, 6.478, 6.529], [7.495, 7.1, 5.503], [4.692, 0.921, 9.892], [7.357, 3.101, 6.144], [4.639, 5.683, 19.537], [4.79, 8.897, 19.748], [7.202, 7.066, 22.917], [0.872, 3.447, 19.131], [7.346, 8.782, 19.495], [8.349, 1.817, 23.345], [2.164, 1.729, 19.19], [8.676, 3.568, 21.532], [7.426, 1.747, 19.405], [0.789, 4.15, 14.727], [3.099, 5.313, 23.342], [0.702, 3.564, 21.339], [0.662, 8.816, 23.298], [0.965, 0.11, 19.335], [4.359, 4.776, 14.871], [8.351, 8.815, 23.345], [6.393, 3.386, 19.252], [5.95, 3.569, 21.332], [6.389, 10.122, 15.851], [3.633, 1.874, 17.761], [1.006, 7.02, 19.251], [7.202, 3.567, 22.918], [3.105, 8.82, 23.341], [5.909, 8.818, 23.286], [4.541, 8.819, 21.812], [6.448, 4.382, 14.867], [9.793, 8.817, 21.823], [3.104, 1.817, 23.341], [6.004, 10.315, 12.156], [3.421, 3.567, 21.524], [7.254, 5.296, 19.358], [2.376, 3.599, 17.667], [2.666, 6.25, 14.828], [3.425, 7.067, 21.532], [1.962, 8.85, 15.565], [4.541, 1.819, 21.811], [7.204, 0.066, 22.918], [0.66, 1.818, 23.3], [9.792, 1.818, 21.824], [1.954, 3.565, 22.922], [6.318, 0.174, 19.18], [7.685, 10.167, 17.388], [8.674, 7.07, 21.527], [5.904, 5.318, 23.289], [1.954, 7.067, 22.922], [5.951, 7.065, 21.33], [0.703, 7.07, 21.338], [4.126, 5.64, 16.768], [3.424, 0.07, 21.525], [10.04, 5.246, 19.644], [7.389, 3.654, 17.343], [1.959, 0.066, 22.923], [4.123, 2.854, 15.495], [6.143, 7.133, 19.113], [2.499, 7.376, 17.793], [10.234, 1.758, 19.669], [2.078, 5.274, 19.363], [0.657, 5.321, 23.29], [5.278, 0.572, 17.423], [8.347, 5.32, 23.341], [4.538, 5.316, 21.814], [3.739, 7.662, 15.822], [5.908, 1.82, 23.285], [10.042, 8.908, 19.682], [2.183, 1.048, 16.008], [8.754, 5.405, 17.978], [8.986, 5.488, 15.808], [8.677, 0.067, 21.532], [0.703, 0.066, 21.342], [5.952, 0.066, 21.332], [8.836, 8.706, 18.086], [9.788, 5.32, 21.817], [7.478, 8.69, 14.734], [7.569, 7.106, 17.579], [5.306, 6.75, 14.949], [3.53, 4.932, 18.254], [3.782, 1.016, 14.566], [7.348, 6.444, 14.635], [4.769, 3.547, 18.115], [6.525, 1.448, 15.143], [8.832, 2.695, 15.154], [9.928, 3.909, 15.705], [1.885, 6.205, 12.313], [0.745, 6.113, 14.164], [4.82, 1.655, 19.662], [0.281, 10.049, 17.388], [3.456, 8.647, 18.614], [2.08, 8.783, 19.806], [7.174, 3.002, 15.682], [10.165, 3.851, 17.47], [7.476, 8.987, 12.627], [4.934, 8.114, 17.528], [10.103, 7.05, 17.803], [4.563, 9.62, 15.164]]}, "run_times": ["melt and quench of 2 cells with the learned potential PET-MAD, 64 runs (166 atoms): 2,093 to 8,731 s each on 4 vCPUs (AMD EPYC, Intel Xeon).", "r²SCAN relaxation, 128 runs (166 atoms): 123 to 1,197 s each on 16 vCPUs (AMD EPYC, Intel Xeon).", "HSE06 single point, 4 runs (166 atoms): 577 to 977 s each on 16 vCPUs (AMD EPYC, Intel Xeon)."]}